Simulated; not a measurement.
{"formula": "Ir3Zn2", "space_group": "R-3m", "property": "optical response and colour of a metal", "method": {"name": "r²SCAN", "program": "dft", "known_error": "In our tests on 21 metals, its reflectance near 633 nm missed the measured one by 4 percentage points in the median, but by 19 to 28 in copper, TiN and AuAl₂, and in an earlier test by 38 in VN."}, "notes": ["The spectrum is that of independent particles, without local fields or spin–orbit coupling. The free electrons' damping isn't calculated, but taken as 0.1 eV. The transitions between bands are smeared by 0.1 eV, and their lifetimes, which would smooth peaks and dips, are left out.", "A reflectance is a flat surface's at normal incidence, and the colour is that of its mirror reflection in daylight. They and ε are means over polarisations. The film is free-standing and has that mean ε, and the sunlight is AM1.5G. The sphere is far smaller than the wavelength, and a value for a range is a mean over photon energy.", "The lowest plasmon is taken as the first energy at which ε₁ rises through zero with an ε₂ under 2, or under 5 if that zero is sharp. The strongest peak of energy loss can lie far higher. Over 8 eV ε₁ often grazes zero, so the plasmon can be many eV wide, and another zero could have counted. Its energy hasn't been tested against measurement."], "values": {"unscreened_plasma_energy_of_free_electrons_eV": 5.22, "least_unscreened_plasma_energy_over_polarisations_eV": 2.57, "polarisation_of_plasmon_and_onset": "across c", "lowest_plasmon_eV": 15.01, "interband_onset_eV": null, "reflectance_percent": {"450 nm": 62, "550 nm": 62, "633 nm": 64, "650 nm": 65}, "permittivity_at_633_nm": {"ε1": -8.4, "ε2": 28}, "interband_ε2": {"0.5 eV": 31, "0.75 eV": 28, "1 eV": 61, "1.25 eV": 61, "1.5 eV": 51, "2 eV": 27, "3 eV": 17, "5 eV": 6.8}, "plasmonic_quality_−ε1/ε2_at_633_nm": 0.3, "colour_CIELAB": {"L*": 83, "a*": 0, "b*": 0, "C*": 0}, "sunlight_absorbed_by_an_opaque_piece_percent": 33, "daylight_through_a_10_nm_film_percent": 15, "width_of_hyperbolic_range_eV": 0.16, "absorption_of_a_small_sphere_in_water_um2_per_um3": {"400 to 700 nm": 12, "700 to 1350 nm": 2.9}, "mean_interband_ε2_from_800_to_2500_nm": 48}, "structure": {"cell": {"a": 2.746, "c": 31.96}, "sites": [["Ir", "3a", 0, 0, 0], ["Ir", "6c", 0, 0, 0.2008], ["Zn", "6c", 0, 0, 0.3995]], "relaxed_in": "r²SCAN", "starting_structure": "a calculated one from the Alexandria database"}, "ground_state": {"method": "r²SCAN", "program": "dft", "energy_above_hull_meV_per_atom": 50, "magnetic_order": "none"}, "notes_on_the_results": {"notes": ["The free electrons' plasma energy is 5.22 eV (6.1 across c and 2.6 along c). The plasmon is given for light polarised across c, where the crystal conducts best. That polarisation's ε₁ first rises through zero at 0.80 eV, but with an ε₂ of 44 that is too damped to count as a plasmon. The lowest zero that is sharp, or has little loss, is the plasmon at 15.01 eV.", "Up to 8 eV, the mean ε₂ of the transitions between bands has a local peak of 61 at 1.3 eV. For light polarised across c, the ε₂ of the transitions between bands is already over 1 at 0.3 eV, the lowest energy that is looked at, so no onset is given. A clear window, in which it stays under 1 just above the plasmon, is looked for only where the plasmon lies under 5 eV.", "At 633 nm, by axis, ε is −6.4 + 19i across c and −12 + 46i along c. Depending on the polarisation, it reflects 60% across c and 70% along c, a contrast of 10 points.", "The absorption of a small sphere of it in water has no strong, clear peak between 0.5 and 5 eV, but rises to 73 μm² per μm³ by 5 eV. The sphere's plasmon needs ε₁ near −3.5 and a small ε₂.", "From 0.51 eV to 0.67 eV the crystal is hyperbolic: ε₁ is negative for one polarisation and positive for another, and in both larger in size than ε₂. The loss matters least at 0.56 eV, where ε is −80 + 48i across c and 42 + 24i along c. Its lower end is set by the positive ε₁, and just beyond it ε is 31 + 31i along c. Its upper end is set by the negative ε₁, and just beyond it ε is −35 + 35i across c."]}, "run_times": {"this_property": ["r²SCAN single point with independent-particle optics (5 atoms, 1,024 k-points, 78 bands, k·p interpolation between the k-points): 59 s on 4 vCPUs (AMD EPYC)."]}}